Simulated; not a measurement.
{"formula": "Pd20Te7", "space_group": "R-3", "property": "phonon spectrum", "method": {"name": "harmonic phonons by finite displacements in r²SCAN", "program": "The DFT code for the forces and phonopy 4.13 for the interpolation, with our own scripts for the force constants and sums", "known_error": "In our tests on crystals that r²SCAN makes metals without moments, the entropy at 298 K was typically 2% from the measured one and at worst 13% too low (13 crystals), the highest optical frequency at Γ, without any longitudinal shift, typically 4% and at worst 14% (14), and the zone's boundary wasn't tested."}, "notes": ["The force constants are from frozen waves at 4 distinct wavevectors, on a superlattice that is at least 15 Å across. The softest waves were calculated again with more k-points.", "The electrons are smeared by 0.15 eV, which weakens any anomaly that comes from the Fermi surface.", "The sums over the modes are given whether or not the crystal survives to each temperature, and leave out anharmonicity, thermal expansion and the electrons' part.", "The k-points can move a metal's low modes far: in our tests a denser mesh raised one by half in one metal, and made a large imaginary one real in another.", "An instability that the Fermi surface causes between the calculated wavevectors could be missed, as could a weak one to a uniform strain.", "The Debye temperature is that of a Debye spectrum with the same mean frequency, and can lie far from the usual one, which rests on the sound waves.", "The dispersion's lines are in the reciprocal axes of the conventional cell, and run from Γ up to the wave that doubles the primitive cell. A point with * is interpolated, which is least sure for the lowest branches, and can make a real mode imaginary.", "Wavevectors q are in the reciprocal axes of the conventional cell. After ≡ comes the shortest equivalent one.", "The values leave out spin–orbit coupling."], "structure": {"cell": {"a": 11.962, "c": 11.25}, "sites": [["Pd", "6c", 0, 0, 0.3787], ["Pd", "18f", -0.0037, 0.2263, 0.4543], ["Pd", "18f", 0.0342, 0.1719, 0.1803], ["Pd", "18f", 0.0543, 0.263, 0.9333], ["Te", "3a", 0, 0, 0], ["Te", "18f", 0.0335, 0.2315, 0.6858]], "relaxed_in": "r²SCAN", "starting_structure": "a calculated one from the Materials Project"}, "values": {"has_imaginary_modes": false, "highest_frequency_cm-1": 190, "optical_frequencies_at_gamma_cm-1": [24, 32, 41, 44, 44, 47, 47, 53, 53, 62, 64, 64, 67, 67, 67, 69, 69, 69, 69, 74, 76, 77, 77, 80, 83, 88, 88, 91, 91, 97, 97, 97, 102, 102, 102, 106, 106, 111, 111, 111, 115, 118, 118, 118, 118, 124, 125, 127, 131, 131, 131, 131, 132, 141, 148, 148, 148, 151, 151, 151, 157, 158, 158, 162, 162, 162, 167, 167, 173, 173, 174, 174, 175, 183, 183, 184, 184, 184], "frequencies_at_zone_boundary_cm-1": {"q = (1/2, 0, 1/2)": [21, 23, 29, 30, 36, 39, 39, 49, 50, 53, 56, 56, 56, 58, 59, 63, 64, 66, 67, 70, 73, 76, 76, 81, 82, 83, 84, 88, 88, 91, 92, 93, 94, 97, 97, 100, 103, 103, 104, 105, 107, 108, 108, 112, 115, 117, 118, 118, 119, 122, 124, 124, 129, 130, 134, 135, 137, 141, 146, 146, 149, 152, 154, 156, 159, 160, 161, 163, 167, 167, 170, 171, 174, 175, 177, 179, 181, 182, 182, 186, 188], "q = (0, 1/2, 1) ≡ (1/2, 1/2, 0)": [27, 32, 33, 39, 40, 41, 44, 47, 48, 51, 53, 53, 56, 57, 59, 62, 66, 69, 70, 71, 73, 75, 79, 81, 83, 84, 85, 86, 89, 93, 94, 98, 98, 99, 99, 100, 101, 102, 104, 105, 107, 107, 108, 110, 112, 113, 116, 119, 122, 122, 124, 126, 128, 130, 130, 133, 136, 141, 142, 143, 149, 152, 153, 155, 155, 159, 161, 164, 165, 169, 169, 172, 173, 174, 177, 179, 182, 184, 187, 189, 190], "q = (0, 0, 3/2) ≡ (0, 1, 1/2)": [28, 29, 34, 34, 41, 41, 47, 51, 51, 51, 51, 52, 58, 58, 59, 59, 62, 67, 76, 76, 77, 77, 78, 79, 83, 83, 88, 88, 93, 93, 94, 94, 95, 95, 98, 102, 104, 104, 104, 106, 106, 106, 106, 111, 111, 113, 117, 119, 119, 123, 125, 125, 128, 128, 128, 132, 138, 140, 141, 141, 148, 148, 152, 152, 153, 156, 158, 161, 161, 170, 170, 170, 175, 175, 177, 186, 186, 187, 187, 187, 189]}, "dispersion_cm-1": {"(ζ, 0, 0)": {"ζ = 0": [0, 0, 0, 24, 32, 41, 44, 44, 47, 47, 53, 53, 62, 64, 64, 67, 67, 67, 69, 69, 69, 69, 74, 76, 77, 77, 80, 83, 88, 88, 91, 91, 97, 97, 97, 102, 102, 102, 106, 106, 111, 111, 111, 115, 118, 118, 118, 118, 125, 125, 127, 131, 131, 131, 131, 132, 141, 148, 148, 148, 151, 151, 151, 157, 158, 158, 162, 162, 162, 167, 167, 173, 173, 174, 174, 175, 183, 183, 184, 184, 184], "ζ = 3/4*": [27, 31, 34, 38, 40, 41, 42, 44, 51, 52, 54, 54, 56, 57, 63, 63, 64, 65, 69, 71, 75, 77, 79, 81, 83, 84, 86, 87, 89, 91, 93, 94, 95, 97, 98, 100, 103, 104, 104, 105, 107, 109, 109, 112, 113, 114, 117, 119, 119, 121, 123, 127, 128, 131, 133, 135, 136, 140, 141, 145, 147, 147, 150, 155, 157, 158, 162, 164, 165, 168, 171, 171, 173, 175, 177, 181, 184, 185, 186, 187, 189], "ζ = 3/2": [27, 32, 33, 39, 40, 41, 44, 47, 48, 51, 53, 53, 56, 57, 59, 62, 66, 69, 70, 71, 73, 75, 79, 81, 83, 84, 85, 86, 89, 93, 94, 98, 98, 99, 99, 100, 101, 102, 104, 105, 107, 107, 108, 110, 112, 113, 116, 119, 122, 122, 124, 126, 128, 130, 130, 133, 136, 141, 142, 143, 149, 152, 153, 155, 155, 159, 161, 164, 165, 169, 169, 172, 173, 174, 177, 179, 182, 184, 187, 189, 190]}, "(ζ, ζ, 0)": {"ζ = 0": [0, 0, 0, 24, 32, 41, 44, 44, 47, 47, 53, 53, 62, 64, 64, 67, 67, 67, 69, 69, 69, 69, 74, 76, 77, 77, 80, 83, 88, 88, 91, 91, 97, 97, 97, 102, 102, 102, 106, 106, 111, 111, 111, 115, 118, 118, 118, 118, 125, 125, 127, 131, 131, 131, 131, 132, 141, 148, 148, 148, 151, 151, 151, 157, 158, 158, 162, 162, 162, 167, 167, 173, 173, 174, 174, 175, 183, 183, 184, 184, 184], "ζ = 1/3*": [23, 25, 32, 37, 38, 42, 43, 45, 50, 50, 52, 55, 58, 60, 61, 62, 64, 65, 70, 70, 73, 75, 79, 80, 81, 83, 84, 85, 89, 90, 92, 93, 96, 99, 100, 102, 103, 103, 104, 105, 106, 107, 110, 112, 113, 115, 117, 120, 121, 122, 123, 127, 128, 130, 132, 135, 137, 142, 144, 145, 148, 150, 155, 156, 156, 158, 160, 163, 166, 167, 170, 172, 173, 174, 176, 178, 182, 184, 186, 188, 188], "ζ = 1/2": [27, 32, 33, 39, 40, 41, 44, 47, 48, 51, 53, 53, 56, 57, 59, 62, 66, 69, 70, 71, 73, 75, 79, 81, 83, 84, 85, 86, 89, 93, 94, 98, 98, 99, 99, 100, 101, 102, 104, 105, 107, 107, 108, 110, 112, 113, 116, 119, 122, 122, 124, 126, 128, 130, 130, 133, 136, 141, 142, 143, 149, 152, 153, 155, 155, 159, 161, 164, 165, 169, 169, 172, 173, 174, 177, 179, 182, 184, 187, 189, 190]}, "(0, 0, ζ)": {"ζ = 0": [0, 0, 0, 24, 32, 41, 44, 44, 47, 47, 53, 53, 62, 64, 64, 67, 67, 67, 69, 69, 69, 69, 74, 76, 77, 77, 80, 83, 88, 88, 91, 91, 97, 97, 97, 102, 102, 102, 106, 106, 111, 111, 111, 115, 118, 118, 118, 118, 125, 125, 127, 131, 131, 131, 131, 132, 141, 148, 148, 148, 151, 151, 151, 157, 158, 158, 162, 162, 162, 167, 167, 173, 173, 174, 174, 175, 183, 183, 184, 184, 184], "ζ = 3/4*": [24, 31, 31, 36, 43, 43, 43, 45, 45, 52, 52, 54, 57, 57, 58, 58, 67, 70, 70, 73, 76, 79, 79, 80, 82, 82, 87, 87, 88, 92, 92, 92, 93, 96, 96, 98, 98, 103, 104, 104, 109, 111, 113, 113, 115, 116, 116, 121, 121, 121, 124, 124, 128, 133, 134, 134, 135, 141, 141, 142, 147, 147, 149, 158, 159, 159, 163, 166, 166, 170, 170, 172, 173, 173, 178, 182, 182, 184, 184, 185, 187], "ζ = 3/2": [28, 29, 34, 34, 41, 41, 47, 51, 51, 51, 51, 52, 58, 58, 59, 59, 62, 67, 76, 76, 77, 77, 78, 79, 83, 83, 88, 88, 93, 93, 94, 94, 95, 95, 98, 102, 104, 104, 104, 106, 106, 106, 106, 111, 111, 113, 117, 119, 119, 123, 125, 125, 128, 128, 128, 132, 138, 140, 141, 141, 148, 148, 152, 152, 153, 156, 158, 161, 161, 170, 170, 170, 175, 175, 177, 186, 186, 187, 187, 187, 189]}}, "density_of_states": {"bin_width_cm-1": 10, "percent_of_modes": [0, 0, 2, 4, 5, 6, 6, 6, 7, 7, 9, 7, 6, 5, 5, 6, 6, 6, 7]}, "mean_frequency_cm-1": 109, "mean_frequency_by_element_cm-1": {"Pd": 105, "Te": 121}, "debye_temperature_of_the_mean_frequency_K": 210, "widest_gap_cm-1": 0, "zero_point_energy_meV_per_atom": 20.3, "vibrational_free_energy_meV_per_atom": {"50 K": 19, "100 K": 12, "200 K": -17, "298 K": -57, "600 K": -224, "1000 K": -506}, "vibrational_entropy_J_per_K_mol_atoms": {"50 K": 7.7, "100 K": 19.1, "200 K": 34.4, "298 K": 44.0, "600 K": 61.2, "1000 K": 73.9}, "isochoric_heat_capacity_J_per_K_mol_atoms": {"50 K": 12.3, "100 K": 20.0, "200 K": 23.5, "298 K": 24.3, "600 K": 24.8, "1000 K": 24.9}, "isochoric_specific_heat_at_298_K_J_per_g_K": 0.217, "mean_on_site_force_constant_N_per_m": {"Pd": 82, "Te": 125}, "rms_displacement_along_one_axis_at_298_K_Å": {"Pd": 0.121, "Te": 0.098}, "rms_displacement_along_one_axis_at_0_K_Å": {"Pd": 0.044, "Te": 0.037}, "rms_displacement_by_axis_at_298_K_Å": {"Pd": {"c": 0.124, "perpendicular to c": 0.12}, "Te": {"c": 0.094, "perpendicular to c": 0.1}}}, "ground_state": {"method": "r²SCAN", "program": "dft", "energy_above_hull_meV_per_atom": 0, "magnetic_order": "none"}, "notes_on_the_results": {"notes": ["The zone's boundary is listed only where a wave doubles the cell. The softest mode there has 92% of its kinetic energy on Pd. Pd moves furthest.", "The spectrum has no gap wider than 6 cm⁻¹."]}, "run_times": {"this_property": ["r²SCAN single point, 170 runs: from 31 s (27 atoms, 128 k-points) to 18 min (54 atoms, 216 k-points) on 16 vCPUs, summing to 16 h.", "phonopy, phonon spectrum and thermal properties from given force constants (27 atoms): 2 s on 4 vCPUs (Intel Xeon).", "phonopy, phonon density of states from given force constants (27 atoms): 1 s on 4 vCPUs (Intel Xeon).", "phonopy, phonon dispersion from given force constants (27 atoms): 1 s on 4 vCPUs (Intel Xeon).", "Together these used 263 vCPU-hours."]}}